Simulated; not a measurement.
{"title": "Si dissolved in RuAl", "series": ["Guests in RuAl, on the Al site", "Guests in RuAl, on the Ru site", "Si in intermetallic compounds, on a host atom's site"], "method": "Plane-wave PAW DFT in our DFT code, in a neutral periodic cell of the ideal crystal, of fixed size, at 0 K, with no zero-point energy or spin–orbit coupling. The learned potential PET-MAD-S 1.6 proposed starting structures, and gives none of the values. r²SCAN relaxed them with quicker settings: a 2×2×2 k-mesh, a smearing of 0.2 eV, coarser grids, larger cores for a host's late metals, and plane waves that fade out around 390 eV. r²SCAN's energies are single points at those structures, on a 5×5×5 mesh (interpolated from a coarser one) with that cutoff at 450 eV and a search for lower electronic and magnetic states, and are extrapolated from a smearing of 0.1 eV to none. PBEsol, RPBE and optB86b-vdW gave single points on the coarse mesh, with spin only where r²SCAN has moments and with those structures stretched to each one's own lattice, and take r²SCAN's correction for the mesh.", "definitions": "A solution energy is that of putting one guest atom in the crystal, and is positive where that costs energy. The guest comes from diamond-cubic Si. A removed host atom goes to a reservoir at either of two limits. Each is where the host meets that pure element (hexagonal close-packed Ru; face-centred cubic Al) or, if that comes first, where the other element's vacancies cost nothing. Each method has its own limits, which are named as in r²SCAN. These are outer bounds, which ignore antisites, the host's other compounds and any that the guest would form. A relaxation volume is by how much the defect would swell a free crystal, from the cell's pressure. The strain energy is roughly what that swelling would take off the solution energy, and hasn't been taken off. A route's highest saddle includes the making of any vacancy, and so is its activation energy in equilibrium, along its easiest direction. Routes and sites that aren't listed aren't compared, and may be lower.", "known_errors": "These solution energies haven't been checked against measurements. In compounds, activation energies were on average 51% off the measured ones, and 9 of 10 were too high. That misses our mark for the values. In tests, a final mesh 1.6 times as dense moved 9 solution energies by 0.03 eV on average (0.9% of their size, and 0.06 eV at most). Cells of twice the size moved 15 solution energies by 0.05 eV on average (1.4% of their size, and 0.19 eV at most). VASP in our DFT code's place moved 9 solution energies by 0.01 eV on average (0.3% of their size, and 0.03 eV at most).", "doubts": ["Some of these results are doubtful; see the notes after them."], "host": {"name": "RuAl", "structure": "CsCl type", "space_group": "Pm-3m (221)", "r²SCAN lattice constants, Å": [2.983, 2.983, 2.983], "r²SCAN bulk modulus, GPa": 220, "supercell": "108 sites, at least 12.66 Å from their images", "formation energy, eV per atom": {"r²SCAN": -0.71, "PBEsol": -0.63, "RPBE": -0.63, "optB86b-vdW": -0.63}, "r²SCAN mean Bader charges, e": {"Ru": -2.12, "Al": 2.12}, "r²SCAN chemical potentials, in eV from the pure elements'": {"Ru-rich": {"Ru": 0.0, "Al": -1.42}, "Al-rich": {"Ru": -1.42, "Al": 0.0}}}, "sites": {"on the Ru site": {"solution energy, eV": {"against pure Ru": {"r²SCAN": 0.63, "PBEsol": 0.58, "RPBE": 0.73, "optB86b-vdW": 0.71}, "Ru-rich": {"r²SCAN": 0.63, "PBEsol": 0.58, "RPBE": 0.73, "optB86b-vdW": 0.71}, "Al-rich": {"r²SCAN": -0.79, "PBEsol": -0.68, "RPBE": -0.54, "optB86b-vdW": -0.54}}, "agreement": "r²SCAN, PBEsol, RPBE and optB86b-vdW put its value against pure Ru from 0.58 to 0.73 eV, a spread of 24% of r²SCAN's value.", "in r²SCAN": {"guest's nearest atoms' distances, Å": {"Al": [2.71, 2.71, 2.71, 2.71, 2.71, 2.71, 2.71, 2.71], "Ru": [2.87, 2.87, 2.87, 2.87, 2.87, 2.87]}, "guest's Bader charge, e": -0.9, "guest's Bader volume, Å³": 18.2, "guest's moment, μB": 0.0, "relaxation volume, Å³": 1.0, "those distances in the perfect crystal, Å": {"Al": [2.58, 2.58, 2.58, 2.58, 2.58, 2.58, 2.58, 2.58], "Ru": [2.98, 2.98, 2.98, 2.98, 2.98, 2.98]}, "guest's distance from the site, Å": 0.0, "largest move of a host atom, Å": 0.13, "strain energy of the fixed cell, eV": 0.0, "atoms around the guest (x y z from it, Å)": "Al -1.56 1.57 -1.56; Al 1.57 1.57 -1.56; Al -1.56 -1.57 -1.56; Al -1.56 1.57 1.56; Al 1.57 1.57 1.56; Al 1.57 -1.57 -1.56; Al -1.56 -1.57 1.56; Al 1.57 -1.57 1.56; Ru 0.00 0.00 -2.87; Ru -2.87 0.00 0.00; Ru 0.00 0.00 2.87; Ru 0.00 -2.87 0.00; Ru 2.87 0.00 0.00; Ru 0.00 2.87 0.00"}}, "on the Al site": {"solution energy, eV": {"against pure Al": {"r²SCAN": -0.4, "PBEsol": -0.63, "RPBE": -0.36, "optB86b-vdW": -0.37}, "Ru-rich": {"r²SCAN": -1.82, "PBEsol": -1.88, "RPBE": -1.63, "optB86b-vdW": -1.63}, "Al-rich": {"r²SCAN": -0.4, "PBEsol": -0.63, "RPBE": -0.36, "optB86b-vdW": -0.37}}, "agreement": "r²SCAN, PBEsol, RPBE and optB86b-vdW put its value against pure Al from -0.63 to -0.36 eV, a spread of 68% of r²SCAN's value.", "in r²SCAN": {"guest's nearest atoms' distances, Å": {"Ru": [2.53, 2.53, 2.53, 2.53, 2.53, 2.53, 2.53, 2.53], "Al": [3.02, 3.02, 3.02, 3.02, 3.02, 3.02]}, "guest's Bader charge, e": 0.58, "guest's Bader volume, Å³": 10.6, "guest's moment, μB": 0.0, "relaxation volume, Å³": -2.4, "those distances in the perfect crystal, Å": {"Ru": [2.58, 2.58, 2.58, 2.58, 2.58, 2.58, 2.58, 2.58], "Al": [2.98, 2.98, 2.98, 2.98, 2.98, 2.98]}, "guest's distance from the site, Å": 0.0, "largest move of a host atom, Å": 0.06, "strain energy of the fixed cell, eV": 0.0, "atoms around the guest (x y z from it, Å)": "Ru 1.46 1.46 -1.46; Ru 1.46 -1.46 1.46; Ru -1.46 1.46 1.46; Ru 1.46 1.46 1.46; Ru 1.46 -1.46 -1.46; Ru -1.46 -1.46 1.46; Ru -1.46 1.46 -1.46; Ru -1.46 -1.46 -1.46; Al 3.02 0.00 0.00; Al 0.00 0.00 3.02; Al 0.00 0.00 -3.02; Al -3.02 0.00 0.00; Al 0.00 3.02 0.00; Al 0.00 -3.02 0.00"}}}, "compared": {"Ru-rich": {"lowest of these sites": {"r²SCAN": "Al site", "PBEsol": "Al site", "RPBE": "Al site", "optB86b-vdW": "Al site"}, "each route's highest saddle over the guest on its lowest site, eV": {"by Ru vacancies": {"r²SCAN": 5.28, "PBEsol": 5.16, "RPBE": 4.81, "optB86b-vdW": 4.97}, "by Al vacancies": {"r²SCAN": 5.61, "PBEsol": 5.68, "RPBE": 5.1, "optB86b-vdW": 5.36}}, "lowest of these routes": {"r²SCAN": "by Ru vacancies", "PBEsol": "by Ru vacancies", "RPBE": "by Ru vacancies", "optB86b-vdW": "by Ru vacancies"}}, "Al-rich": {"lowest of these sites": {"r²SCAN": "Ru site", "PBEsol": "Ru site", "RPBE": "Ru site", "optB86b-vdW": "Ru site"}, "each route's highest saddle over the guest on its lowest site, or in a pair with a vacancy where that lies lower, eV": {"by Ru vacancies": {"r²SCAN": 2.31, "PBEsol": 2.11, "RPBE": 1.96, "optB86b-vdW": 2.03}, "by Al vacancies": {"r²SCAN": 8.33, "PBEsol": 7.63, "RPBE": 7.33, "optB86b-vdW": 7.45}}, "such a pair's depth under the lowest site, with its vacancy paid for and with no clusters, eV": {"on Ru sites": {"r²SCAN": 0.9, "PBEsol": 0.65, "RPBE": 0.78, "optB86b-vdW": 0.65}}, "lowest of these routes": {"r²SCAN": "by Ru vacancies", "PBEsol": "by Ru vacancies", "RPBE": "by Ru vacancies", "optB86b-vdW": "by Ru vacancies"}}}, "notes_on_the_results": {"doubts": ["The route by Ru vacancies has doubts, which its own record lists.", "The route by Al vacancies has doubts, which its own record lists."]}, "run_times": ["r²SCAN relaxation of the perfect supercell, in our DFT code (108 atoms): 33 s on 16 vCPUs (AMD EPYC).", "r²SCAN single points at the full cutoff, on the fine mesh with a search for lower electronic states, and on the coarse mesh, in our DFT code, 3 runs (108 atoms): 963 to 1,358 s each on 16 vCPUs (AMD EPYC).", "single points in PBEsol, RPBE, optB86b-vdW, in our DFT code, 3 runs (108 atoms): 70 to 126 s each on 8 vCPUs (AMD EPYC, Intel Xeon).", "relaxations of a reference crystal or molecule in each functional, in our DFT code, 8 runs (2 to 8 atoms): 5 to 14 s each on 8 vCPUs (AMD EPYC).", "a search for single sites' forms with the learned potential PET-MAD-S 1.6, which only proposes structures, 2 runs (108 atoms): 67 to 96 s each on 4 vCPUs (AMD EPYC).", "r²SCAN relaxations of one site, in our DFT code, 2 runs (108 atoms): 40 to 53 s each on 8 vCPUs (AMD EPYC)."]}